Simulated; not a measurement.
{"reaction": "InH3 + H2O → InH2(OH) + H2", "what": "Exchange of H in indium trihydride with H2O, in the gas", "ligands": {"OH": "hydroxo"}, "about": "Each species is calculated as one uncharged molecule in vacuum, in its lowest form found, whatever its form in a real solid, liquid or vapour. Molecules are chosen to fill series, and some have never been made.", "series": ["Exchange of H in MH3 with H2O, in the gas", "Exchange of X in InX3 with H2O, in the gas", "Exchange of H in InH3 with a co-reactant, in the gas"], "method": {"program": "The DFT code, in Gaussian basis sets, with all electrons and scalar relativity (X2C).", "structures": "Shapes, conformers and spins were searched with the learned potential OrbMol-v2. The lowest few of each spin were then relaxed in PBE0-D3(BJ), which also gave the harmonic vibrations. That used x2c-TZVPPall on C and H, and the energies' basis on other atoms.", "energies": "Single points on those structures, each with a search for lower electronic states, in x2c-TZVPPall (quadruple zeta from K on) with added diffuse functions, and with no counterpoise correction. Open shells are unrestricted, and so is a singlet where that lowers it. Each species has the spin that is lowest in ωB97M-V, which is the main method. ωB97M(2) is a double hybrid.", "CCSD(T)": "On restricted Hartree–Fock orbitals, in x2c-TZVPPall, plus MP2's change on going to x2c-QZVPPall with added diffuse functions. Hf to Hg instead have cc-pwCVTZ-PP and cc-pwCVQZ-PP, with core potentials. The valence is correlated, with any shells just under it, and the rest is frozen. It isn't extrapolated to a complete basis.", "thermal_terms": "An ideal gas at 1 bar, of rigid rotors with PBE0-D3(BJ)'s unscaled harmonic vibrations. The entropy of modes under about 100 cm⁻¹ is damped by Grimme's formula. Only one conformer counts, so entropies and free energies of floppy molecules are rough. All the methods share these terms, and the spin–orbit shift.", "charges_and_bond_orders": "Intrinsic charges and spin populations come from the DFT code's own form of intrinsic atomic orbitals, and bond orders are Wiberg–Mayer indices in similar orbitals.", "spin_orbit_coupling": "Its shift is that of self-consistent two-component PBE0, in a triple-zeta basis with spin–orbit core potentials on heavy atoms. A light degenerate radical has its first-order lowering instead, and a free F, Cl or Br atom has its hydride's shift plus that lowering (an atom's from the DFT code's built-in PBE atom)."}, "check_against_measurements": "This reaction counts as unchecked, as the check had too few cases like it. On 30 measured exchange enthalpies (nearly all the mean, per ligand, of replacing all of a centre's halides, methyls or hydrides with HF or water), ωB97M-V is off by a mean of 5 kJ/mol (11%), and passes the marks that were set beforehand.", "check_of_the_search": "Of 139 random reactions that were searched again, with 2.5 times the effort and other random starts, 0 of 263 species and 2 of 32 saddles came out over 4 kJ/mol lower. The largest fall in a barrier was 41 kJ/mol (13%). The reaction enthalpies moved by a mean of 0.1 kJ/mol (0.04%). That leaves out 1 whose repeat hadn't ended.", "products_less_reactants": {"enthalpy_at_298_K_kJ_per_mol": {"ωB97M-V": -24.5, "PBE0-D3(BJ)": -20.8, "r²SCAN-D4": -35.4, "ωB97M(2)": -29.9, "CCSD(T)": -29.3}, "agreement": "The 5 values agree on its sign. They span 15 kJ/mol, or 60% of ωB97M-V's.", "its_parts_kJ_per_mol": {"ωB97M-V electronic energy": -17.0, "spin–orbit shift": 0.3, "PBE0-D3(BJ) zero-point energy": -8.7, "heating to 298 K": 0.8}, "PBE0-D3(BJ)_entropy_at_298_K_J_per_mol_K": -11, "ωB97M-V_Gibbs_energy_at_1_bar_kJ_per_mol": {"298 K": -21, "500 K": -20, "700 K": -19}, "D3(BJ)_dispersion's_part_of_PBE0's_value_kJ_per_mol": -1.1}, "barrier": {"path": "One step, in the reactant's spin, in which one molecule of the co-reactant binds to the centre, and passes a hydrogen to the leaving ligand's donor atom. No other mechanism was searched, and one may be faster. Any complex of the two reactants isn't calculated here. Where a Lewis acid meets a base such as NH3 or H2O, the barrier from their complex can be higher by 100 kJ/mol or more.", "search": "It's the lowest found in 16 tries with the learned potential OrbMol-v2, refined in PBE0-D3(BJ). It was followed downhill to both sides in PBE0-D3(BJ) too.", "check_against_measurements": "This kind of step is unchecked, as the check had no such case. A check on 9 measured activation energies (of β-hydride elimination from alkyls of B, Al and Ga, and of the decay of SiH4, Si2H6 and GeH4) missed its marks, as only 5 gave a saddle in PBE0. With ωB97M-V added for such saddles, 9 of the same cases give one, and ωB97M-V is off by a mean of 10 kJ/mol (6.3%), and most on Si2H6, whose saddle lies under its products. Its changes between like molecules are 83% off, and too few are clear for a verdict.", "from_the_separate_reactants_to_the_saddle_without_tunnelling": {"enthalpy_at_298_K_kJ_per_mol": {"ωB97M-V": 50.3, "PBE0-D3(BJ)": 42.2, "r²SCAN-D4": 27.1, "ωB97M(2)": 48.8, "CCSD(T)": 51.7}, "agreement": "The 5 values agree on its sign. They span 25 kJ/mol, or 49% of ωB97M-V's.", "its_parts_kJ_per_mol": {"ωB97M-V electronic energy": 55.7, "spin–orbit shift": 0.4, "PBE0-D3(BJ) zero-point energy": 1.0, "heating to 298 K": -6.8}, "PBE0-D3(BJ)_entropy_at_298_K_J_per_mol_K": -126, "ωB97M-V_Gibbs_energy_at_1_bar_kJ_per_mol": {"298 K": 88, "500 K": 114, "700 K": 139}, "D3(BJ)_dispersion's_part_of_PBE0's_value_kJ_per_mol": -4.0}, "saddle_in_PBE0-D3(BJ)": {"imaginary_wavenumber_cm⁻¹": 1182, "breaking": [{"bond": "O–H", "length_Å": 1.334, "order": 0.31}, {"bond": "In–H", "length_Å": 2.054, "order": 0.32}], "forming": [{"bond": "H–H", "length_Å": 0.967, "order": 0.48}, {"bond": "In–O", "length_Å": 2.166, "order": 0.45}], "moving_hydrogen's_intrinsic_charge_e": 0.23, "centre's_intrinsic_charge_e": 0.79, "atoms_Å": "In 0.000 0.000 0.000; H -1.322 -1.004 -1.210; H 1.265 -1.079 0.368; H -0.911 1.175 0.843; O 0.089 0.489 -2.108; H -0.859 -0.400 -1.806; H -0.277 1.336 -2.372"}}, "rates": {"method": "Transition-state theory for this one path, with no tunnelling or recrossing, for a free precursor molecule in 100 Pa of the co-reactant. It's capped where the step or its reverse would outrun the collisions of hard spheres 5 Å across. Where the two bind by over about 90 kJ/mol, most of the precursor can be held as their complex, and reacts more slowly than this. It's the forward rate alone, in the high-pressure limit, so a small molecule at a reactor's pressure can be far slower, and a surface far faster. The rates aren't checked against measurements, and an error of 10 kJ/mol changes one 8-fold at 300 °C. The methods share their entropies, whose error can be tenfold too, and isn't in the spread.", "200 °C": {"log10_of_the_rate_per_s": {"ωB97M-V": -2.2, "PBE0-D3(BJ)": -1.3, "r²SCAN-D4": 0.4, "ωB97M(2)": -2.0, "CCSD(T)": -2.3}, "spread_across_methods_in_powers_of_ten": 2.7, "in_ωB97M-V": {"set_by": "the saddle", "ΔH_kJ_per_mol": 50, "log10_of_the_prefactor_of_exp(−ΔH/RT)_per_s": 3.3}}, "300 °C": {"log10_of_the_rate_per_s": {"ωB97M-V": -1.1, "PBE0-D3(BJ)": -0.4, "r²SCAN-D4": 1.0, "ωB97M(2)": -1.0, "CCSD(T)": -1.3}, "spread_across_methods_in_powers_of_ten": 2.2, "in_ωB97M-V": {"set_by": "the saddle", "ΔH_kJ_per_mol": 50, "log10_of_the_prefactor_of_exp(−ΔH/RT)_per_s": 3.5}}, "400 °C": {"log10_of_the_rate_per_s": {"ωB97M-V": -0.4, "PBE0-D3(BJ)": 0.3, "r²SCAN-D4": 1.4, "ωB97M(2)": -0.3, "CCSD(T)": -0.5}, "spread_across_methods_in_powers_of_ten": 1.9, "in_ωB97M-V": {"set_by": "the saddle", "ΔH_kJ_per_mol": 51, "log10_of_the_prefactor_of_exp(−ΔH/RT)_per_s": 3.6}}}, "species": [{"species": "InH3", "name": "indium trihydride", "formula": "H3In", "spin": "singlet", "starts_relaxed": {"by the learned potential": 16, "by DFT, until clearly higher": 3}, "in_PBE0-D3(BJ)": {"bonds_to_the_centre": [{"ligand": "H", "count": 3, "distances_Å": {"In–H": 1.725}, "bond_order": 0.94, "relaxed_force_constant_N_per_m": 189, "ligand's_intrinsic_charge_e": -0.18}], "angles_degrees": {"H–In–H": [120]}, "centre's_charge_e": {"intrinsic": 0.55, "Bader": 1.1}, "dipole_moment_D": 0.0, "highest_filled_level_eV": -8.17, "orbital_gap_eV": 6.27, "zero_point_energy_kJ_per_mol": 43.5, "entropy_at_298_K_J_per_mol_K": 229, "strongest_harmonic_infrared_bands_[cm⁻¹,km/mol]": [[603, 333], [622, 185], [1812, 604]], "atoms_Å": "In 0.000 0.000 0.000; H -1.164 -0.651 -1.095; H 1.631 -0.562 -0.040; H -0.467 1.212 1.135"}}, {"species": "H2O", "name": "water", "formula": "H2O", "smiles": "O", "spin": "singlet"}, {"species": "InH2(OH)", "name": "dihydrido(hydroxo)indium", "formula": "H3InO", "spin": "singlet", "starts_relaxed": {"by the learned potential": 24, "by DFT, until clearly higher": 3}, "in_PBE0-D3(BJ)": {"bonds_to_the_centre": [{"ligand": "H", "count": 2, "distances_Å": {"In–H": 1.706}, "bond_order": 0.93, "relaxed_force_constant_N_per_m": 202, "ligand's_intrinsic_charge_e": -0.17}, {"ligand": "OH", "count": 1, "distances_Å": {"In–O": 1.994}, "bond_order": 0.83, "relaxed_force_constant_N_per_m": 290, "ligand's_intrinsic_charge_e": -0.5}], "angles_degrees": {"H–In–H": [134], "H–In–O": [111, 115]}, "centre's_charge_e": {"intrinsic": 0.86, "Bader": 1.32}, "dipole_moment_D": 1.9, "highest_filled_level_eV": -8.27, "orbital_gap_eV": 6.74, "zero_point_energy_kJ_per_mol": 65.2, "entropy_at_298_K_J_per_mol_K": 276, "strongest_harmonic_infrared_bands_[cm⁻¹,km/mol]": [[406, 94], [541, 311], [793, 81], [1835, 144], [1873, 155]], "atoms_Å": "In 0.000 0.000 0.000; H 0.230 0.297 -1.664; H 0.142 0.962 1.413; O -0.554 -1.888 0.318; H -0.696 -2.103 1.240"}}, {"species": "H2", "name": "hydrogen", "formula": "H2", "smiles": "[H][H]", "spin": "singlet"}], "run_times": ["search over shapes, conformers and spins, with the learned potential OrbMol-v2, 4 runs (2 to 5 atoms): 10 to 19 s each on 4 vCPUs (AMD EPYC).", "PBE0-D3(BJ) relaxations and vibrations, in the DFT code, 4 runs (2 to 5 atoms): 3 to 107 s each on 4 vCPUs (AMD EPYC).", "single points in four functionals, with PBE0's charges and bond orders, in the DFT code, 5 runs (2 to 7 atoms): 10 to 52 s each on 4 vCPUs (AMD EPYC).", "PBE0 single points without and with spin–orbit coupling, in the DFT code, 5 runs (2 to 7 atoms): 3 to 10 s each on 4 vCPUs (AMD EPYC).", "CCSD(T) in a triple-zeta basis, and MP2 in a quadruple-zeta one, in the DFT code, 3 runs (2 to 4 atoms): 3 to 9 s each on 4 vCPUs (AMD EPYC).", "CCSD(T) in a triple-zeta basis, and MP2 in a quadruple-zeta one, in the DFT code, 2 runs (5 to 7 atoms): 12 to 15 s each on 8 vCPUs (AMD EPYC).", "search for the saddle point, with the learned potential OrbMol-v2 (7 atoms): 70 s on 4 vCPUs (AMD EPYC).", "PBE0-D3(BJ) saddle search and vibrations, in the DFT code (7 atoms): 132 s on 4 vCPUs (AMD EPYC)."]}